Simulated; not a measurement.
{"formula": "MgInAlS4", "space_group": "I-4", "property": "Pockels effect", "method": {"name": "r²SCAN perturbation theory for χ⁽²⁾, the Raman tensors, the Born charges and the vibrations at Γ, in a clamped cell at 0 K and at low optical frequency", "program": "The DFT code, with our own scripts for combining those by Veithen, Gonze and Ghosez's formula", "known_error": "In our tests on ten bulk crystals with gaps over 1.5 eV in r²SCAN, a main entry was typically 16% from the measured one and 0.6 to 1.3 times it, but three or four times off against films of AlN and GaN, and other entries were rougher."}, "notes": ["r is in Voigt's notation, with x, y and z along a, b and c. Symmetry gives the entries that aren't listed, and all change sign in the inverted crystal.", "Each largest value is over all polarisations of the light and directions of the field. The field's sense, which isn't given, is the one that makes r positive, and its parts' signs follow that.", "A field E changes the refractive index n by −n³rE/2.", "The remaining notes are on the crystal's structure and ground state.", "The gap in r²SCAN is typically 20 to 30% too narrow, by our tests."], "structure": {"cell": {"a": 5.716, "c": 10.312}, "sites": [["Mg", "2a", 0, 0, 0], ["In", "2b", 0, 0, 0.5], ["Al", "2c", 0, 0.5, 0.25], ["S", "8g", 0.2371, 0.2599, 0.1368]], "relaxed_in": "r²SCAN", "starting_structure": "a calculated one, made by putting other elements into a structure from the Materials Project or the Crystallography Open Database and relaxing it with the learned potential PET-OMat"}, "values": {"largest_r_pm_per_V": 2.77, "largest_n3r_pm_per_V": 26.3, "largest_n3r_over_the_permittivity_along_the_field_pm_per_V": 3.54, "of_the_largest_r": {"light_polarised": "at θ = 50° from z and φ = 37° from x", "field": "at θ = 66° from z and φ = 34° from x", "electrons_part_pm_per_V": 2.06, "ions_part_pm_per_V": 0.71, "clamped_permittivity_along_the_field": 7.41, "vibrations_that_give_most": [{"frequency_cm-1": 102, "part_pm_per_V": 1.2, "kinetic_energy": "62% on S and 28% on In"}, {"frequency_cm-1": 336, "part_pm_per_V": -0.37, "kinetic_energy": "59% on S and 37% on Mg"}]}, "r_pm_per_V": {"r41": -2.44, "r63": -1.87, "r51": -0.81, "r13": -0.52}, "electrons_parts_pm_per_V": {"r41": -1.72, "r63": -1.77, "r51": -0.53, "r13": -0.54}, "ions_parts_pm_per_V": {"r41": -0.71, "r63": -0.1, "r51": -0.28, "r13": 0.02}, "refractive_indices_for_light_polarised": {"across c": 2.105, "along c": 2.131}}, "ground_state": {"method": "r²SCAN", "program": "dft", "energy_above_hull_meV_per_atom": 15, "magnetic_order": "none"}, "notes_on_the_results": {"notes": ["The electrons' response keeps r²SCAN's own gap, which is about 3.1 eV on its k-mesh, though a mesh can miss the band edges. The cell is clamped, as above its acoustic resonances, so the part that a piezoelectric strain adds is left out.", "The product n³r is largest for about the same light and field as r.", "The ratio of n³r to the clamped permittivity along the field is largest for about the same light and field as r."]}, "run_times": {"this_property": ["r²SCAN DFPT Raman tensors and χ⁽²⁾ with their ground state (7 atoms, 3×3×3 k-mesh, 6×6×6 k-mesh for the density and further k-points of its own for the field's response): 35 s on 16 vCPUs (AMD EPYC).", "r²SCAN DFPT Γ-point phonons, permittivity and Born charges with their ground state (7 atoms, 4×4×4 k-mesh, further k-points of its own for the field's response): 17 s on 16 vCPUs (AMD EPYC).", "Together these used 14 vCPU-minutes."]}}